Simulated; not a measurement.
{"formula": "Ba3Cr2NbO9", "space_group": "P-3m1", "property": "plasma frequency and Fermi velocity", "method": {"name": "r²SCAN+U (U = 1 eV on Cr)", "program": "The DFT code and BoltzTraP2 26.3.1", "known_error": "In our tests on 28 metals, its plasma frequencies missed the measured ones by 13% in the median and were mostly too high, most of all in the magnets Fe and FeSn, at 1.7 and 2.6 times the measured."}, "notes": ["BoltzTraP2 interpolated the bands from 9181 irreducible k-points. The sums over the Fermi surface are at 300 K, without spin–orbit coupling, averaged over magnetic domains. The plasma frequency is Drude's, unscreened. All electrons are taken to have one mean free path λ, which isn't calculated. Correlations that make electrons heavier are left out.", "These figures depend on the U, and this method can leave a real Mott insulator metallic.", "These are the figures of the magnetic order that is given, and can change much with that order.", "The remaining notes are on the crystal's structure and ground state.", "r²SCAN+U can choose the wrong magnetic order, or give one to a crystal that really has none."], "caution": "Some of these results are doubtful; see the notes after them.", "structure": {"cell": {"a": 5.645, "c": 6.922}, "sites": [["Ba", "1a", 0, 0, 0], ["Ba", "2d", "1/3", "2/3", 0.3263], ["Cr", "2d", "1/3", "2/3", 0.8421], ["Nb", "1b", 0, 0, 0.5], ["O", "3e", 0.5, 0, 0], ["O", "6i", 0.1671, 0.8329, 0.6671]], "relaxed_in": "r²SCAN+U (U = 1 eV on Cr)", "starting_structure": "a calculated one from the Alexandria database"}, "values": {"plasma_frequency_eV": 0.61, "rms_fermi_velocity_1e5_m_per_s": 1.54, "resistivity_times_mean_free_path_1e-16_ohm_m2": 221, "lowest_plasma_frequency_eV": 0.24, "highest_plasma_frequency_eV": 0.73, "resistivity_times_mean_free_path_along_best_axis_1e-16_ohm_m2": 158, "resistivity_times_mean_free_path_along_worst_axis_1e-16_ohm_m2": null}, "ground_state": {"method": "r²SCAN+U", "program": "dft", "energy_above_hull_meV_per_atom": 46, "magnetic_order": "antiferromagnetic", "kind_of_order_is_decided_in_this_method": false}, "notes_on_the_results": {"notes": ["The plasma frequency is 0.73 eV in the ab plane and 0.24 along c, with a root mean square of 0.61. On their own k-mesh, these sums have 0.077 states per eV and atom at the Fermi level.", "The resistivity times λ is 158 × 10⁻¹⁶ Ω m² in the ab plane and 1100 along c, with a harmonic mean of 221. A product of over 999 isn't given as a value, since it is only rough, and the k-mesh's noise can make it far too low.", "A plasma frequency under 0.2 eV may be mostly the k-mesh's noise.", "The remaining notes are on the crystal's structure and ground state.", "The magnetic order is undecided, since the states that were compared may fill their orbitals differently.", "In its magnetic order, a distortion strains the crystal by up to 0.9% and shifts atoms by up to 0.03 Å, which is averaged out in the structure that is given.", "The ground state's Fermi level lies about 0.3 eV below a gap of about 1.4 eV, with 2 holes between them for every 30 atoms.", "The crystal comes out as a metal with its U, which suits insulators: a U favours moments, and an order of charges or orbitals that would open a gap can be missed."]}, "run_times": {"this_property": ["r²SCAN+U single point with band energies, 46 runs (30 atoms, 144 k-points, spin-polarised): from 47 s (bands at 64 k-points) to 2.9 min (bands at 320 k-points) on 16 vCPUs, summing to 86 min.", "BoltzTraP2, band interpolation and Boltzmann transport, 4 runs (30 atoms, 8 bands): from 4 s (64 irreducible k-points) to 9 s (1,214 irreducible k-points) on 4 vCPUs (AMD EPYC), summing to 21 s.", "BoltzTraP2, band interpolation and Boltzmann transport, 2 runs (30 atoms, 8 bands): 25 s (3,494 irreducible k-points) and 3.1 min (9,181 irreducible k-points) on 32 vCPUs (AMD EPYC).", "Together these used 25 vCPU-hours."]}}